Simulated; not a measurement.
{"formula": "YCoSi3", "space_group": "I4mm", "property": "relaxed structure and formation energy", "method": {"name": "r²SCAN", "program": "dft", "known_error": "On alloys and other crystals with few anions or none in our tests, it missed measured formation enthalpies by 0.05 eV per atom and volumes by 1.5% on average. Its competing phases and elements may have used one too. Put on one zero, their energies agreed within 0.13 meV per atom in nine of ten, but about one magnetic run in fifty ended in another state."}, "notes": ["A learned potential took the relaxation's first steps, and DFT finished it. No distortion of lower symmetry was looked for, except any that an order of spins or orbitals brings, so the crystal may be unstable against one.", "The hull is built from a list of measured and predicted phases of these elements, in the same method. Most of those were relaxed by a learned potential and then loosely by DFT, which in a few left the potential's cell as it was.", "In our tests the cohesive energies of 22 transition metals missed by 0.4 eV per atom on average, and a compound carries its elements' errors in proportion.", "The states at the Fermi level are averaged over about 0.1 eV.", "A label such as Si1 counts that element's sites, in the structure's order.", "The formation energy is relative to hcp Y (ferromagnetic in r²SCAN, unlike the real metal; the moments lower that metal by about 40 meV per Y atom), ferromagnetic fcc Co (lower in r²SCAN than its usual form) and diamond Si.", "r²SCAN puts the magnetic metals Cr, Fe and Co too low in energy beside many of their compounds, so one that has been made can seem unstable, most of all where that element is among its competing phases. In our tests, the formation energies of CoSb, Co₂P, Zr₂Co, HfCo₂, FeGe, FeSi and Cr₃Si lay about 0.1 to 0.2 eV per atom above measured ones, but those of Pt's alloys with Cr or Fe (CrPt₃, FePt, FePt₃ and Fe₃Pt) lay about as far below."], "values": {"formation_energy_eV_per_atom": -0.619, "energy_above_hull_meV_per_atom": 7, "cohesive_energy_eV_per_atom": 5.19, "band_gap_eV": 0.0, "states_at_fermi_level_per_eV_per_atom": 0.28, "unenhanced_sommerfeld_coefficient_mJ_per_K2_per_mol_of_atoms": 0.66, "density_g_per_cm3": 4.98, "volume_Å3_per_atom": 15.47, "magnetic_order": "none", "dimensions_of_bonding": 3, "is_polar": true, "nearest_neighbours_Å": {"Co–Si": 2.2, "Y–Si": 2.94}, "neighbours": {"Y": "12 Si (4 at 2.94, 4 at 3.06 and 4 at 3.17 Å) and 5 Co (4 at 3.22 and 1 at 3.26 Å)", "Co": "5 Si (1 at 2.20 and 4 at 2.24 Å) and 5 Y (4 at 3.22 and 1 at 3.26 Å)", "Si1": "1 Co at 2.20 Å, 4 Si at 2.57 Å and 4 Y at 2.94 Å", "Si2": "2 Co at 2.24 Å (129° apart), 6 Si (2 at 2.57 and 4 at 2.85 Å) and 4 Y (2 at 3.06 and 2 at 3.17 Å)"}, "lowest_mixture_of_other_formulas": [{"formula": "YCo3Si6", "space_group": "P-3m1", "share_of_atoms": 0.6, "formation_energy_eV_per_atom": -0.557, "structure_is_from": "our own calculations"}, {"formula": "Y3Si5", "space_group": "P-62c", "share_of_atoms": 0.32, "formation_energy_eV_per_atom": -0.725, "structure_is_from": "our own calculations"}, {"formula": "YCoSi2", "space_group": "Cmcm", "share_of_atoms": 0.08, "formation_energy_eV_per_atom": -0.749, "structure_is_from": "the Materials Project"}], "energy_above_that_mixture_meV_per_atom": 7}, "structure": {"cell": {"a": 4.037, "c": 9.49}, "sites": [["Y", "2a", 0, 0, 0], ["Co", "2a", 0, 0, 0.3439], ["Si", "2a", 0, 0, 0.5754], ["Si", "4b", 0, 0.5, 0.2425]], "relaxed_in": "r²SCAN", "before_relaxation": {"source": "a calculated one from the Alexandria database", "space_group": "I4mm", "cell": {"a": 4.058, "c": 9.547}, "sites": [["Y", "2a", 0, 0, 0], ["Co", "2a", 0, 0, 0.3446], ["Si", "2a", 0, 0, 0.5762], ["Si", "4b", 0, 0.5, 0.2432]]}}, "notes_on_the_results": {"notes": ["Another structure of this formula, one built by analogy in space group Cmmm, lies 2 meV per atom above the crystal, which counts as a tie, and its volume is about 5% larger.", "The relaxed crystal is itself among the listed phases, one built by analogy with a form of TbCoSi₃.", "No lower state came from starting with parallel or opposed spins.", "Its electrons could fill whole bands, but these overlap the next by at least 1.59 eV."]}, "run_times": {"relaxation_and_ground_state": ["The learned potential PET-OMat, first guess at the structure, which DFT may not use (5 atoms): 7 s on 4 vCPUs (Intel Xeon).", "r²SCAN single point, 11 runs: from 7 s (5 atoms, 400 k-points, light settings) to 27 s (10 atoms, 216 k-points, spin-polarised, light settings) on 4 vCPUs (AMD EPYC), summing to 2.1 min.", "r²SCAN single point (10 atoms, 256 k-points, spin-polarised, light settings): 13 s on 16 vCPUs (AMD EPYC).", "r²SCAN relaxation (5 atoms, 512 k-points, 5 steps): 11 s on 4 vCPUs (AMD EPYC).", "r²SCAN single point with band energies (5 atoms, 600 k-points, bands at 284 k-points): 18 s on 4 vCPUs (AMD EPYC).", "Together these used 14 vCPU-minutes."]}}